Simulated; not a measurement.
{"formula": "RbOH", "space_group": "Cmc2_1", "property": "infrared spectrum", "method": {"name": "r²SCAN, from the harmonic vibrations at Γ and the Born charges", "program": "dft", "known_error": "In our tests of r²SCAN on 200 measured infrared and Raman lines of 41 crystals, half of the frequencies were within 1.6% and nine in ten within 7%, soft ones worst, but no intensity was compared with a measurement."}, "notes": ["By symmetry, the optical modes are 3A2, seen in Raman spectra alone; and 5A1 + 2B1 + 5B2, seen in both Raman and infrared spectra.", "Only a few kinds of bond are examined in naming a mode's motion, so it may also stretch others.", "The lines are at their harmonic, transverse frequencies. Stability away from Γ wasn't calculated. Intensities are areas, averaged over directions and for a mole of the formula as it's written. A relative one has the largest as 100, and is null where symmetry forbids the line. Brackets give the direction of the field that is absorbed. Only the main shares of the kinetic energy are given.", "Harmonic stretches of bonds to H lie several per cent above the real ones.", "The remaining notes are on the crystal's structure and ground state.", "The gap in r²SCAN is typically 20 to 30% too narrow, by our tests."], "structure": {"cell": {"a": 4.121, "b": 10.845, "c": 4.217}, "sites": [["Rb", "4a", 0, 0.1381, 0], ["O", "4a", 0, 0.3995, 0.0232], ["H", "4a", 0, 0.4656, 0.8678]], "relaxed_in": "r²SCAN", "starting_structure": "a calculated one from the Materials Project"}, "values": {"infrared_active_lines": 12, "strongest_line_cm-1": 3561, "its_intensity_km_per_mol": 227, "total_intensity_km_per_mol": 920, "highest_polar_longitudinal_frequency_cm-1": 3612, "lines": [{"frequency_cm-1": 58, "symmetry": "A2", "relative_intensity": null, "raman_active": true, "kinetic_energy": "Rb 73%, O 27%"}, {"frequency_cm-1": 80, "symmetry": "B2 (∥ b)", "relative_intensity": 0, "raman_active": true, "kinetic_energy": "Rb 98%"}, {"frequency_cm-1": 105, "symmetry": "A1 (∥ c)", "relative_intensity": 0, "raman_active": true, "kinetic_energy": "Rb 99%"}, {"frequency_cm-1": 120, "symmetry": "A2", "relative_intensity": null, "raman_active": true, "kinetic_energy": "O 73%, Rb 27%", "motion": "shifts OH groups"}, {"frequency_cm-1": 143, "symmetry": "A1 (∥ c)", "relative_intensity": 49, "raman_active": true, "kinetic_energy": "O 80%, Rb 17%", "motion": "shifts OH groups"}, {"frequency_cm-1": 146, "symmetry": "B2 (∥ b)", "relative_intensity": 49, "raman_active": true, "kinetic_energy": "O 82%, Rb 16%", "motion": "shifts OH groups"}, {"frequency_cm-1": 146, "symmetry": "B1 (∥ a)", "relative_intensity": 54, "raman_active": true, "kinetic_energy": "O 83%, Rb 16%", "motion": "shifts OH groups"}, {"frequency_cm-1": 199, "symmetry": "A1 (∥ c)", "relative_intensity": 3, "raman_active": true, "kinetic_energy": "O 96%", "motion": "shifts OH groups"}, {"frequency_cm-1": 215, "symmetry": "B2 (∥ b)", "relative_intensity": 0, "raman_active": true, "kinetic_energy": "O 93%", "motion": "shifts OH groups"}, {"frequency_cm-1": 696, "symmetry": "A1 (∥ c)", "relative_intensity": 29, "raman_active": true, "kinetic_energy": "H 98%", "motion": "turns OH groups"}, {"frequency_cm-1": 785, "symmetry": "A2", "relative_intensity": null, "raman_active": true, "kinetic_energy": "H 100%", "motion": "turns OH groups"}, {"frequency_cm-1": 847, "symmetry": "B1 (∥ a)", "relative_intensity": 35, "raman_active": true, "kinetic_energy": "H 98%", "motion": "turns OH groups"}, {"frequency_cm-1": 968, "symmetry": "B2 (∥ b)", "relative_intensity": 11, "raman_active": true, "kinetic_energy": "H 99%", "motion": "turns OH groups"}, {"frequency_cm-1": 3561, "symmetry": "A1 (∥ c)", "relative_intensity": 100, "raman_active": true, "kinetic_energy": "H 94%", "motion": "stretches O–H"}, {"frequency_cm-1": 3602, "symmetry": "B2 (∥ b)", "relative_intensity": 75, "raman_active": true, "kinetic_energy": "H 94%", "motion": "stretches O–H"}]}, "ground_state": {"method": "r²SCAN", "program": "dft", "energy_above_hull_meV_per_atom": 0, "magnetic_order": "none"}, "notes_on_the_results": {"notes": ["The Born charges, as means over directions and each element's atoms, are 1.19 for Rb, −1.54 for O and 0.35 for H."]}, "run_times": {"this_property": ["r²SCAN DFPT Γ-point phonons, permittivity and Born charges with their ground state (6 atoms, 120 k-points, further k-points of its own for the field's response): 11 s on 16 vCPUs (AMD EPYC)."]}}